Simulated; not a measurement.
{"formula": "PdSnTe3", "space_group": "C2/m", "property": "band gap", "method": {"name": "HSE06, without phonons or spin–orbit coupling, but for the values that name the coupling", "program": "dft", "known_error": "In our tests on nine compounds of Pd, Pt or Ir without moments, none an oxide, fluoride or chloride, HSE06 missed the measured gap by 0.3 eV on average, either way."}, "notes": ["HSE06's band edges were sought on its k-mesh, at points where the ground state's bands lie at or near their edges, and where its own levels pointed to a narrower gap. So a place that symmetry doesn't fix is usually taken from those bands, and is only rough.", "The change that spin–orbit coupling makes to the gap is from HSE06 made self-consistent with it.", "Coordinates of k are in the reciprocal axes of the conventional cell."], "structure": {"cell": {"a": 16.55, "b": 4.036, "c": 10.123, "beta": 105.5}, "sites": [["Pd", "4i", 0.1273, 0, 0.4713], ["Sn", "4i", 0.4112, 0, 0.193], ["Te", "4i", 0.1332, 0, 0.9965], ["Te", "4i", 0.3052, 0, 0.3662], ["Te", "4i", 0.4148, 0, 0.7004]], "relaxed_in": "r²SCAN+rVV10", "starting_structure": "a guess, made by putting other elements into a known structure and scaling its cell"}, "values": {"band_gap_eV": 0.7, "gap_type": "indirect", "valence_top_at": "Γ", "conduction_bottom_at": "near k = (0.23, 0.4, −0.28)", "least_direct_gap_eV": 0.91, "least_direct_gap_at": "zone-boundary point k = (0, 0, 0.5)", "band_gap_with_spin_orbit_eV": 0.52, "least_direct_gap_with_spin_orbit_eV": 0.82}, "ground_state": {"method": "r²SCAN+rVV10", "program": "dft", "energy_above_hull_meV_per_atom": 119, "band_gap_eV": 0.41, "band_gap_with_spin_orbit_eV": 0.32, "magnetic_order": "none"}, "run_times": {"this_property": ["HSE06 single point with band energies, 2 runs (10 atoms): 11 s (15 k-points, bands at 2 k-points) and 30 s (60 k-points, bands at 8 k-points) on 16 vCPUs (AMD EPYC).", "HSE06 single point (10 atoms, 60 k-points): 20 s on 16 vCPUs (AMD EPYC).", "HSE06+SOC single point with band energies (10 atoms, 15 k-points, bands at 2 k-points): 58 s on 32 vCPUs (AMD EPYC).", "Together these used 47 vCPU-minutes."]}}